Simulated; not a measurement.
{"fragment": "SiI4", "formula": "SiI4", "face": "tetragonal WSi₂(112)", "about": "Part of a network of reactions for the thermal atomic layer deposition of WSi2 on itself. The slab was cut from the crystal at rev-vdW-DF2's lattice (a = 3.226, c = 7.858 Å), and is 8.4 Å thick, with its lowest 57% of atoms held and Si outermost. In rev-vdW-DF2 it had the lowest surface energy of 19 endings of 9 low-index faces that aren't polar, each in its smallest cell, at chemical potentials midway between those of the film's equilibria with its two neighbouring solids. In rev-vdW-DF2's tests of this slab with Cl, CO and an adatom, a finer k-mesh than the energies' moved an energy of adsorption by up to 0.005 eV (0.3%), a wider cell (where the site was the same) by 0.04 eV (2.4%), and more held layers by 0.09 eV (5.5%), where the percentages are of those energies' mean size. Its outer atoms shift off their symmetric places, in patterns that lie within 0.02 eV a cell of one another. The film is taken to be this form of the crystal, though it may grow in another, or be amorphous.", "method": "Plane-wave PAW DFT. rev-vdW-DF2 made the structures and vibrations, from starts that learned potentials proposed, and r²SCAN+rVV10, optB88-vdW and RPBE are single points on those structures. optB88-vdW is close kin to rev-vdW-DF2, so their agreement shows little, and RPBE has no dispersion, so it binds large fragments too weakly. A star marks what is adsorbed. Each fragment is alone in its cell on a clean face, where a film that grows is crowded and rough. Energies are electronic, with no zero-point energy unless they say so. The slab is W24Si60, with its lowest 48 atoms held, in a cell of 1.24 nm² by 27.5 Å, with a dipole correction. Its k-mesh is 2×2 shifted for structures and 3×3 for energies, which are extrapolated from a Gaussian smearing of 0.2 eV. Each energy had a search for lower electronic states. rev-vdW-DF2's also tested for a magnet, and the other methods have spin only where it found one. Free molecules and solids were relaxed in rev-vdW-DF2 too, in cells and meshes of their own, and each method has one cutoff for them and the slab. Atoms count as bonded within 1.22 times the sum of their covalent radii plus 0.1 Å, and hollows of different stacking aren't told apart. Wavenumbers are with the slab held still, so by the reduced mass the stretch of a bond to one of its atoms is too low, by up to about half where that atom is much the lighter.", "search": "The learned potential PET-MAD relaxed 112 starts, which were made by bringing the free molecule down onto the face, so a form that lies behind a barrier isn't among them. It then tried 96 changes to the lowest. Another learned potential relaxed 144 more starts. DFT relaxed 6 of the proposed structures.", "known_errors": ["Against 9 binding energies of H, O and small molecules on Ru, Rh and Ir, derived from measurements, the mean absolute error was 0.33 eV (29% of the mean size) in rev-vdW-DF2, 0.49 (43%) in r²SCAN+rVV10, 0.33 (29%) in optB88-vdW and 0.29 (25%) in RPBE. In rev-vdW-DF2, all of them were too strong. RPBE's error is mostly that of NH₃ and two alkanes, which it binds too weakly or not at all. In rev-vdW-DF2, 7 differences between them of over 0.2 eV (0.61 on average) were 25% off, and 100% had the right sign. So rev-vdW-DF2 missed our pass mark (0.2 eV and 25%, with differences under 50% off and 85% right in sign). Trends between faces are barely tested. No measured case had a halogen, a precursor or a large ligand, or was on Mo or a compound.", "A random 75 early fragments were searched again, about three times as hard and from another seed. In rev-vdW-DF2 that found a state over 0.1 eV lower (3% of a mean formation energy) in 6 of them, by at most 0.8 eV. The larger ones among them had had about 50 to 65 starts on PET-MAD, where later ones have 112."], "adsorption_energy_eV": {"reaction": "SiI4(g) → SiI4*", "rev-vdW-DF2": -0.81, "r²SCAN+rVV10": -0.79, "optB88-vdW": -0.93, "RPBE": 0.31, "range": "1.24 eV, 175% of their mean size (0.14 eV without RPBE)", "signs": "differ, but only by RPBE's"}, "formation_energy_eV": {"reaction": "4 HI(g) + SiH4(g) → SiI4* + 4 H2(g)", "rev-vdW-DF2": -3.48, "r²SCAN+rVV10": -3.54, "optB88-vdW": -3.67, "RPBE": -2.01, "range": "1.66 eV, 52% of their mean size (0.19 eV without RPBE)", "signs": "agree"}, "desorption": {"about": "Whole, by detailed balance with an ideal gas, assuming that every collision sticks with no barrier, on 15 sites a nm². It may react sooner. The adsorbate's atoms vibrate harmonically on a rigid slab, with imaginary modes and those under 50 cm⁻¹ raised to that, which understates the entropy of what is loosely bound.", "°C": [200, 300, 400], "rev-vdW-DF2_zero_point_change_on_adsorbing_eV": 0.01, "free_energy_of_adsorption_at_10_Pa_eV": {"rev-vdW-DF2": [0.51, 0.77, 1.03], "r²SCAN+rVV10": [0.54, 0.8, 1.05], "optB88-vdW": [0.39, 0.65, 0.91]}, "log10_rate_constant_per_s": {"rev-vdW-DF2": [9.0, 10.3, 11.2], "r²SCAN+rVV10": [9.2, 10.5, 11.4], "optB88-vdW": [7.7, 9.2, 10.3], "range": [1.5, 1.3, 1.1]}, "unbound_at_this_structure_or_too_weakly_bound_for_a_rate_in": ["RPBE"]}, "in_rev-vdW-DF2": {"bonded": "no bond to the slab", "bonds_to_the_slab_Å": "none, and the nearest contact is 3.22 Å", "own_bonds_Å": {"I1–Si2": 2.49, "Si2–I3": 2.46, "Si2–I4": 2.47, "Si2–I5": 2.51}, "bader_charge_e": -0.06, "bader_charges_e": {"I1": -0.35, "Si2": 1.43, "I3": -0.4, "I4": -0.39, "I5": -0.36}, "work_function_eV": {"clean": 4.63, "with_it": 4.5}, "largest_move_of_a_slab_atom_Å": 0.07, "wavenumbers_cm-1": "9 12 15 20 24 28 56 58 77 81 82 131 340 360 385", "poses_and_their_eV_above_it_on_the_structures_mesh": [["no bond to the slab", 0.0], ["I to 1 Si", 0.01]], "structure_Å": "I1 0.00 0.00 2.80; Si2 2.22 0.52 3.79; I3 2.14 0.54 6.24; I4 3.06 2.67 2.90; I5 3.85 -1.25 3.07"}, "doubts": ["Some of these results are doubtful; see the notes after them."], "notes_on_the_results": {"doubts": ["It has a pose 1.34 eV lower in rev-vdW-DF2 that counts as broken, though its Si–I distance is only 3.15 Å, so its energy depends on where a bond is taken to end.", "In DFT 4 of its 6 starts didn't stay whole, and the lowest of those became SiI3* + I*, so this minimum may be a high and short-lived one, whose energy is no guide to how strongly the face binds it."]}, "run_times": ["a search for a fragment's poses with the learned potential PET-MAD (89 atoms): 741 s on 16 vCPUs (Intel Xeon).", "relaxations with a learned potential, and not DFT (89 atoms): 9 s on one shared H100.", "rev-vdW-DF2 relaxation of a slab, 7 runs (84 to 89 atoms): 26 to 390 s each on 16 vCPUs (AMD EPYC, Intel Xeon).", "rev-vdW-DF2 single point on a slab, with a search for lower electronic states, 4 runs (84 to 89 atoms): 15 to 298 s each on 16 vCPUs (AMD EPYC).", "r²SCAN+rVV10 single point on a slab, with a search for lower electronic states, 2 runs (84 to 89 atoms): 90 to 514 s each on 16 vCPUs (AMD EPYC, Intel Xeon).", "optB88-vdW single point on a slab, with a search for lower electronic states, 2 runs (84 to 89 atoms): 30 to 55 s each on 16 vCPUs (AMD EPYC).", "RPBE single point on a slab, with a search for lower electronic states, 2 runs (84 to 89 atoms): 39 to 50 s each on 16 vCPUs (AMD EPYC, Intel Xeon).", "rev-vdW-DF2 force constants of an adsorbate by finite differences in the DFT code (89 atoms): 606 s on 16 vCPUs (Intel Xeon)."]}